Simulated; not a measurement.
{"formula": "Ca4GeSi", "space_group": "R-3m", "property": "surface energy and band edges", "of": {"face": "(0 0 0 1)", "terminations": ["Ca, with Si at 1.03 Å beneath it as cut", "Ca, with Ge at 1.04 Å beneath it as cut"]}, "method": {"name": "r²SCAN on a slab, with HSE06 for the band edges that are marked so", "program": "dft", "known_error": "In our tests on ten faces, ionisation energies were on average 0.4 eV off in HSE06 and 0.8 in r²SCAN, and up to 1.1 and 1.7 too low (MgO), and seven faces' affinities 0.3 and 0.4 eV off on average, and up to 0.9 and 1.2; the surface energy is untested."}, "notes": ["The slab's two sides differ, so its energy and stress are their means, and any pair of numbers is in the order of the terminations.", "The slab is bare and stoichiometric. A learned potential (PET-OMat) chose its cut and starting positions, from which r²SCAN relaxed it, with its middle held. A reconstruction may have been missed."], "structure": {"cell": {"a": 5.068, "c": 24.827}, "sites": [["Ca", "6c", 0, 0, 0.1251], ["Ca", "6c", 0, 0, 0.3751], ["Ge", "3a", 0, 0, 0], ["Si", "3b", 0, 0, 0.5]], "relaxed_in": "r²SCAN", "starting_structure": "a guess, made by putting other elements into another crystal's structure, and relaxing or resizing it with learned potentials", "slab": {"atoms": 18, "thickness_A": 24.8, "surface_cell": {"a": 5.07, "b": 5.07, "gamma": 120.0}}}, "values": {"mean_surface_energy_J_per_m2": 0.55, "ionisation_energy_eV": [2.94, 2.97], "electron_affinity_eV": [2.15, 2.17], "ionisation_energy_hse06_eV": [3.13, 3.16], "electron_affinity_hse06_eV": [2.11, 2.14], "mean_tensile_surface_stress_averaged_over_directions_N_per_m": 1.2, "outer_atoms_move_out_from_slab_middle_A": [{"Ca": -0.03}, {"Ca": -0.02}]}, "ground_state": {"method": "r²SCAN", "program": "dft", "energy_above_hull_meV_per_atom": 0, "magnetic_order": "none"}, "notes_on_the_results": {"notes": ["The cut breaks 4.5 Ca–Ge (3.11 Å) and 4.5 Ca–Si (3.10 Å) bonds per nm², besides 13.5 Ca–Ca (3.58 Å) contacts, for the two new faces together.", "The remaining notes are on the crystal's structure and ground state.", "At its size, the gap in r²SCAN is typically 20 to 40% too narrow, by our tests, and can be under half the real one."]}, "run_times": {"this_property": ["The learned potential PET-OMat, first guess at the structure, which DFT may not use (6 atoms): 8 s on 4 vCPUs (AMD EPYC).", "The learned potential PET-OMat, screening and relaxations of candidate slabs, 3 runs (at most 128 atoms): from 34 s (1 face) to 2.4 min (13 faces) on 16 vCPUs (AMD EPYC), summing to 4.4 min.", "r²SCAN relaxation in a fixed cell, 5 runs (cell with vacuum): from 16 s (24 atoms, 15 k-points, 4 steps) to 41 s (42 atoms, 10 k-points, 5 steps) on 16 vCPUs, summing to 2.2 min.", "r²SCAN relaxation in a fixed cell (12 atoms, 25 k-points, cell with vacuum, 4 steps): 17 s on 4 vCPUs (Intel Xeon).", "r²SCAN single point, 5 runs (cell with vacuum): from 17 s (24 atoms, 24 k-points) to 64 s (42 atoms, 18 k-points) on 16 vCPUs (Intel Xeon), summing to 3.8 min.", "r²SCAN single point, 9 runs: from 8 s (6 atoms, 180 k-points) to 60 s (30 atoms, 8 k-points, cell with vacuum) on 4 vCPUs (Intel Xeon), summing to 3.3 min.", "r²SCAN single point with band energies, 3 runs (cell with vacuum): from 15 s (18 atoms, 36 k-points, bands at 12 k-points) to 2.1 min (42 atoms, 18 k-points, bands at 18 k-points) on 16 vCPUs (Intel Xeon), summing to 3.7 min.", "r²SCAN single point with band energies (6 atoms, 108 k-points, bands at 1 k-point): 5 s on 4 vCPUs (Intel Xeon).", "HSE06 single point with band energies (6 atoms, 108 k-points, bands at 2 k-points): 21 s on 16 vCPUs (Intel Xeon).", "HSE06 single point with band energies (6 atoms, 108 k-points, bands at 1 k-point): 17 s on 16 vCPUs (AMD EPYC).", "HSE06 single point, 3 runs (cell with vacuum): from 18 s (12 atoms, 16 k-points) to 2.3 min (30 atoms, 8 k-points) on 16 vCPUs (Intel Xeon), summing to 3.7 min.", "Together these used 5.2 vCPU-hours.", "These runs were for 3 cuts of its faces together."]}}